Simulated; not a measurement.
{"material": "amorphous SiO₂/largely crystalline HfO₂ with an oxide layer of 50% Ca and 50% Ta", "family": "dipole layers between amorphous silica and largely crystalline hafnia", "design": {"dopant": "Ta", "codopant": "Ca", "share": 50}, "added_cations_1e14_per_cm2": {"Ca": 3.63, "Ta": 3.63}, "method": "Learned potentials made this structure. NEP89 quenched the two films, and PET-MAD relaxed them, and then, with every mass set to 25 u, melted the middle of the stack at 5000 K, held it at 3200 K for 4.5 ps, cooled it to 1400 K in 9 ps and then to 100 K, and relaxed it. r²SCAN at 500 eV (PAW, Γ point, dipole correction) then relaxed it for up to 12 steps, towards 0.12 eV/Å. Atoms tagged 0 stayed where the potentials put them, and those tagged 2 moved as one body. The undoped stacks' and crystalline oxides' values were calculated beforehand in the DFT code, with the same PAW files. A threshold shift is the vacuum step of a blank, which is the same stack with a layer of HfO₂, less this stack's.", "check_against_measurements": "This method missed its check: for six elements, differences between mean shifts were 0.32 V off, where 0.25 was allowed and predicting no change gives 0.44. That supports a large change's direction, and not its size. The other quantities are unchecked. No measured shift was compared for Ca.", "limits": "There is no silicon channel, gate metal or fixed charge, and the layer was put at the interface by hand. The potentials have no explicit long-range electrostatics. PET-MAD's energies favour large dipoles more than r²SCAN's do, so it probably exaggerates differences between layers. The slab's free faces can set its gap. The melt's height is fixed by an assumed volume for each oxide, which the added thickness mostly repeats.", "note": "This is one small glass. Its step scatters from glass to glass by 0.6 to 1.2 V, depending on the layer, so only the mean of many is a prediction. A state's shares are as the DFT code divides it among the atoms, and another division would give other shares.", "zero_of_the_shifts": "The blank only adds HfO₂ to HfO₂, which should shift nothing, yet its vacuum step lies 0.26 ± 0.05 V from that of the stack with no layer, for an unknown cause. So the zero of these shifts is unsure by about that much, and those from the blank were mostly more negative than the measured ones.", "threshold_shift_of_all_cells_V": {"mean": -0.554, "standard_error": 0.076, "cells": 128, "mean_from_the_stack_with_no_layer": -0.289}, "r2SCAN": {"vacuum_step_hafnia_less_silica_eV": -1.68, "slab_gap_eV": 3.849, "highest_filled_state_shares": {"O": 0.94, "Si": 0.0, "Hf": 0.01, "Ca": 0.03, "Ta": 0.01}, "lowest_empty_state_shares": {"O": 0.44, "Si": 0.0, "Hf": 0.55, "Ca": 0.0, "Ta": 0.01}, "threshold_shift_V": 0.187, "largest_force_left_eV_per_angstrom": 0.093, "dopants": {"Ca": {"effective_coordination_number": 5.18, "oxygen_bond_angstrom": 2.323, "share_of_its_oxygens_on_Si": 0.21, "share_of_its_oxygens_on_Hf": 0.68}, "Ta": {"effective_coordination_number": 5.6, "oxygen_bond_angstrom": 1.976, "share_of_its_oxygens_on_Si": 0.09, "share_of_its_oxygens_on_Hf": 0.73}}, "Si_O_Si_bridges": 46, "oxygens_on_one_Si": 5, "O_O_bonds": 0}, "HSE06_on_that_structure": {"vacuum_step_hafnia_less_silica_eV": -1.821, "slab_gap_eV": 4.861}, "structure_from_the_learned_potentials": {"cell_angstrom": [10.5, 10.5, 29.0], "elements": "O Si Si O O Si Si O O Si O O Si O O O O O Si O O O O O O O O O Si O O Si O O O Si Si O O O Si O O O Si O O Si O O Si Si Si O Si O O O O Si O O Si Si Si O Si Si O O O O Hf Hf O Hf Hf O O O Hf Hf O O O O O O O O O O Hf O O O Hf Hf Hf O O O O O O Hf O Hf O O O O O O O O O Hf Hf Hf O O O Hf O O O Hf O O Hf Hf Hf O O Hf O O Hf O O Hf O Hf Ca O O Ta Ta Ca O O O O O O Ca Ta Ta O O O O Ca O O", "tags": "1000101111101001001100001010101011101111000010000101110001101010001001101211121122121222121222211212211122211212112222212111111212112122221111221111111111111111111111", "positions_angstrom": [[10.215, 0.016, 10.033], [2.773, 7.508, 6.148], [5.548, 6.995, 6.952], [3.584, 1.217, 7.893], [2.206, 1.554, 10.122], [3.217, 6.475, 8.658], [10.419, 4.882, 10.648], [2.704, 2.385, 12.606], [4.422, 0.115, 10.089], [4.679, 9.775, 11.45], [8.322, 2.493, 9.288], [2.497, 7.604, 7.747], [1.589, 2.302, 11.422], [8.548, 8.969, 5.99], [0.393, 4.509, 6.726], [0.63, 8.998, 12.116], [6.854, 7.806, 7.464], [10.115, 5.268, 9.089], [3.694, 1.428, 9.486], [4.677, 8.198, 11.114], [9.142, 8.653, 8.56], [6.147, 5.694, 6.19], [2.276, 0.732, 5.76], [8.913, 0.657, 7.527], [1.082, 3.771, 10.937], [10.33, 0.14, 5.383], [0.432, 1.312, 12.041], [8.212, 4.478, 7.434], [10.322, 10.362, 11.64], [4.796, 1.503, 5.61], [9.1, 4.169, 11.281], [2.027, 4.667, 6.68], [2.744, 6.818, 10.183], [8.778, 10.251, 12.217], [4.484, 2.76, 9.964], [0.05, 9.358, 8.98], [5.266, 4.153, 9.7], [3.559, 10.252, 12.547], [6.138, 10.218, 12.073], [2.492, 7.304, 12.337], [6.69, 4.342, 6.891], [7.545, 0.778, 5.266], [4.416, 7.71, 5.996], [2.776, 3.269, 6.27], [7.461, 0.405, 11.455], [5.593, 3.934, 8.033], [2.401, 5.958, 5.712], [9.656, 5.201, 7.542], [9.346, 6.672, 6.931], [7.552, 2.009, 11.729], [8.824, 0.057, 5.995], [3.957, 6.745, 11.488], [1.289, 7.57, 11.182], [0.902, 8.27, 9.771], [1.202, 10.078, 6.088], [2.55, 5.073, 8.168], [4.798, 6.534, 8.312], [0.284, 6.285, 11.377], [4.508, 5.353, 10.543], [6.364, 1.635, 6.024], [6.696, 4.178, 10.436], [6.475, 1.238, 7.606], [7.938, 3.214, 10.702], [3.366, 1.736, 6.377], [7.773, 1.135, 8.589], [0.888, 9.844, 7.678], [4.662, 6.184, 14.488], [8.456, 7.984, 7.256], [6.737, 3.186, 5.778], [3.596, 7.189, 15.286], [7.428, 0.156, 9.842], [1.851, 8.677, 5.494], [4.686, 3.746, 19.486], [4.692, 2.254, 23.308], [6.74, 3.38, 16.196], [8.796, 2.779, 19.803], [1.369, 3.54, 19.443], [2.94, 1.106, 23.732], [10.083, 9.707, 20.082], [4.929, 6.819, 17.802], [2.938, 10.172, 22.204], [6.444, 10.17, 22.203], [8.511, 6.529, 16.945], [4.691, 3.507, 21.726], [9.1, 9.111, 17.656], [6.443, 8.797, 23.673], [9.942, 8.796, 23.684], [8.202, 8.759, 21.721], [1.174, 3.5, 17.439], [2.939, 6.358, 23.733], [6.524, 2.701, 19.354], [4.691, 0.783, 21.917], [9.939, 4.916, 22.209], [8.191, 6.035, 21.913], [6.442, 1.105, 23.731], [4.385, 9.543, 17.619], [8.077, 9.276, 19.527], [4.691, 7.505, 23.305], [3.259, 7.796, 17.27], [1.183, 8.759, 21.721], [8.194, 3.509, 21.724], [6.407, 10.026, 20.161], [0.133, 3.333, 14.954], [5.928, 5.338, 20.028], [1.19, 0.786, 21.915], [2.938, 4.918, 22.211], [4.69, 6.032, 21.918], [10.491, 0.166, 18.25], [10.04, 4.359, 20.064], [6.443, 3.547, 23.679], [2.708, 10.032, 20.114], [8.193, 0.786, 21.912], [0.099, 1.866, 19.534], [1.73, 6.58, 17.254], [1.19, 3.508, 21.728], [2.937, 8.798, 23.672], [6.441, 6.357, 23.731], [8.193, 2.253, 23.306], [6.441, 4.919, 22.208], [6.712, 7.229, 16.844], [4.692, 8.757, 21.721], [10.465, 5.988, 15.616], [3.214, 7.502, 19.436], [5.338, 10.413, 15.997], [10.376, 7.07, 19.027], [4.276, 4.144, 17.603], [1.817, 0.944, 17.568], [8.193, 7.505, 23.304], [3.182, 2.329, 19.548], [9.937, 3.545, 23.682], [3.401, 0.566, 18.638], [1.296, 8.131, 19.778], [1.188, 7.506, 23.305], [2.921, 4.783, 20.096], [9.938, 6.353, 23.733], [9.941, 10.167, 22.206], [9.941, 1.102, 23.734], [1.189, 6.033, 21.917], [5.175, 7.2, 19.859], [9.953, 1.034, 16.496], [6.919, 7.734, 18.946], [4.744, 3.298, 15.907], [2.941, 3.548, 23.684], [1.19, 2.252, 23.311], [1.872, 4.972, 15.687], [1.418, 0.704, 14.535], [4.769, 6.408, 12.9], [7.132, 2.054, 17.555], [10.375, 7.315, 16.963], [8.81, 9.847, 15.425], [3.589, 9.974, 15.117], [7.244, 0.737, 16.22], [6.587, 8.846, 15.755], [5.083, 1.534, 17.396], [2.863, 2.505, 15.486], [1.389, 9.004, 17.973], [1.919, 8.7, 14.111], [0.963, 2.08, 15.968], [3.212, 1.092, 13.97], [5.013, 1.539, 14.628], [8.609, 3.281, 17.884], [8.352, 0.854, 18.788], [6.093, 6.137, 15.26], [8.855, 4.501, 15.867], [4.013, 4.704, 14.702], [0.164, 8.591, 15.575]]}, "structure_after_r2SCAN": {"cell_angstrom": [10.5, 10.5, 29.0], "elements": "O Si Si O O Si Si O O Si O O Si O O O O O Si O O O O O O O O O Si O O Si O O O Si Si O O O Si O O O Si O O Si O O Si Si Si O Si O O O O Si O O Si Si Si O Si Si O O O O Hf Hf O Hf Hf O O O Hf Hf O O O O O O O O O O Hf O O O Hf Hf Hf O O O O O O Hf O Hf O O O O O O O O O Hf Hf Hf O O O Hf O O O Hf O O Hf Hf Hf O O Hf O O Hf O O Hf O Hf Ca O O Ta Ta Ca O O O O O O Ca Ta Ta O O O O Ca O O", "tags": "1000101111101001001100001010101011101111000010000101110001101010001001101211121122121222121222211212211122211212112222212111111212112122221111221111111111111111111111", "positions_angstrom": [[10.236, 0.011, 10.04], [2.773, 7.508, 6.148], [5.548, 6.995, 6.952], [3.584, 1.217, 7.893], [2.268, 1.463, 10.137], [3.217, 6.475, 8.658], [10.451, 4.837, 10.629], [2.744, 2.316, 12.589], [4.522, 0.014, 9.951], [4.752, 9.681, 11.321], [8.315, 2.493, 9.282], [2.497, 7.604, 7.747], [1.63, 2.245, 11.407], [8.548, 8.969, 5.99], [0.393, 4.509, 6.726], [0.644, 8.952, 12.108], [6.854, 7.806, 7.464], [10.115, 5.268, 9.089], [3.744, 1.357, 9.478], [4.769, 8.092, 11.069], [9.142, 8.653, 8.56], [6.147, 5.694, 6.19], [2.276, 0.732, 5.76], [8.913, 0.657, 7.527], [1.107, 3.704, 10.891], [10.33, 0.14, 5.383], [0.452, 1.285, 12.037], [8.212, 4.478, 7.434], [10.359, 10.33, 11.644], [4.796, 1.503, 5.61], [9.124, 4.135, 11.266], [2.027, 4.667, 6.68], [2.748, 6.815, 10.173], [8.808, 10.218, 12.217], [4.549, 2.674, 9.969], [0.05, 9.358, 8.98], [5.273, 4.098, 9.697], [3.571, 10.184, 12.318], [6.176, 10.145, 12.016], [2.531, 7.266, 12.312], [6.69, 4.342, 6.891], [7.545, 0.778, 5.266], [4.416, 7.71, 5.996], [2.776, 3.269, 6.27], [7.497, 0.372, 11.445], [5.593, 3.934, 8.033], [2.401, 5.958, 5.712], [9.656, 5.201, 7.542], [9.346, 6.672, 6.931], [7.572, 1.978, 11.729], [8.824, 0.057, 5.995], [3.977, 6.68, 11.459], [1.311, 7.536, 11.16], [0.892, 8.245, 9.761], [1.202, 10.078, 6.088], [2.55, 5.073, 8.168], [4.798, 6.534, 8.312], [0.333, 6.225, 11.376], [4.465, 5.292, 10.485], [6.364, 1.635, 6.024], [6.692, 4.156, 10.464], [6.475, 1.238, 7.606], [7.944, 3.196, 10.702], [3.366, 1.736, 6.377], [7.773, 1.135, 8.589], [0.888, 9.844, 7.678], [4.678, 5.922, 14.415], [8.456, 7.984, 7.256], [6.737, 3.186, 5.778], [3.609, 6.886, 15.246], [7.469, 0.141, 9.834], [1.851, 8.677, 5.494], [4.866, 3.331, 19.364], [4.871, 1.9, 23.17], [6.854, 3.032, 16.057], [8.954, 2.448, 19.63], [1.544, 3.183, 19.314], [3.12, 0.752, 23.594], [10.234, 9.371, 19.942], [4.972, 6.404, 17.728], [3.118, 9.818, 22.067], [6.623, 9.816, 22.065], [8.518, 6.175, 16.873], [4.871, 3.153, 21.588], [9.165, 8.759, 17.514], [6.623, 8.444, 23.535], [10.121, 8.442, 23.546], [8.382, 8.405, 21.584], [1.322, 3.162, 17.329], [3.118, 6.004, 23.596], [6.691, 2.314, 19.207], [4.871, 0.429, 21.779], [10.118, 4.563, 22.071], [8.37, 5.681, 21.776], [6.622, 0.751, 23.593], [4.393, 9.155, 17.378], [8.209, 8.907, 19.401], [4.87, 7.151, 23.167], [3.283, 7.385, 17.239], [1.362, 8.405, 21.584], [8.373, 3.155, 21.586], [6.62, 9.781, 20.033], [0.22, 3.031, 14.867], [6.095, 4.931, 19.9], [1.37, 0.432, 21.778], [3.117, 4.564, 22.074], [4.869, 5.678, 21.78], [10.598, -0.176, 18.093], [10.215, 4.008, 19.926], [6.622, 3.193, 23.541], [2.883, 9.681, 19.968], [8.373, 0.432, 21.775], [0.25, 1.52, 19.38], [1.724, 6.19, 17.196], [1.369, 3.154, 21.591], [3.116, 8.444, 23.535], [6.62, 6.003, 23.594], [8.373, 1.899, 23.169], [6.62, 4.565, 22.07], [6.741, 6.906, 16.778], [4.872, 8.403, 21.584], [10.47, 5.682, 15.495], [3.254, 7.125, 19.368], [5.426, 10.085, 15.826], [10.341, 6.781, 18.945], [4.433, 3.764, 17.502], [1.932, 0.573, 17.428], [8.372, 7.151, 23.166], [3.327, 1.959, 19.416], [10.116, 3.191, 23.545], [3.53, 0.205, 18.479], [1.327, 7.775, 19.662], [1.367, 7.152, 23.168], [3.118, 4.428, 19.968], [10.117, 5.999, 23.596], [10.121, 9.813, 22.069], [10.12, 0.748, 23.596], [1.368, 5.68, 21.78], [5.221, 6.749, 19.751], [10.072, 0.678, 16.336], [6.917, 7.437, 18.876], [4.857, 3.035, 15.756], [3.12, 3.194, 23.546], [1.37, 1.898, 23.173], [1.883, 4.672, 15.524], [1.551, 0.439, 14.419], [4.777, 6.263, 12.852], [7.271, 1.693, 17.39], [10.383, 6.977, 16.865], [8.875, 9.512, 15.244], [3.758, 9.718, 14.83], [7.342, 0.41, 16.022], [6.67, 8.504, 15.665], [5.222, 1.142, 17.277], [2.976, 2.222, 15.412], [1.461, 8.627, 17.852], [1.948, 8.547, 14.105], [1.068, 1.774, 15.861], [3.328, 0.907, 13.823], [5.125, 1.313, 14.492], [8.749, 2.937, 17.716], [8.52, 0.513, 18.604], [6.105, 5.823, 15.186], [8.877, 4.183, 15.703], [4.048, 4.429, 14.572], [0.205, 8.261, 15.492]]}, "run_times": ["melt and quench of 2 cells with the learned potential PET-MAD, 64 runs (166 atoms): 2,098 to 5,606 s each on 4 vCPUs (AMD EPYC, Intel Xeon).", "r²SCAN relaxation, 128 runs (166 atoms): 123 to 838 s each on 16 vCPUs (AMD EPYC, Intel Xeon).", "HSE06 single point, 4 runs (166 atoms): 647 to 908 s each on 16 vCPUs (AMD EPYC, Intel Xeon)."]}